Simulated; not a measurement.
{"formula": "La4YIn5", "space_group": "P4/mmm", "property": "plasma frequency and Fermi velocity", "method": {"name": "r²SCAN", "program": "The DFT code and BoltzTraP2 26.3.1", "known_error": "In our tests on 28 metals, its plasma frequencies missed the measured ones by 13% in the median and were mostly too high, most of all in the magnets Fe and FeSn, at 1.7 and 2.6 times the measured."}, "notes": ["BoltzTraP2 interpolated the bands from 200 irreducible k-points. The sums over the Fermi surface are at 300 K, without spin–orbit coupling. The plasma frequency is Drude's, unscreened. All electrons are taken to have one mean free path λ, which isn't calculated. Correlations that make electrons heavier are left out."], "values": {"plasma_frequency_eV": 2.96, "rms_fermi_velocity_1e5_m_per_s": 5.0, "resistivity_times_mean_free_path_1e-16_ohm_m2": 34.9, "lowest_plasma_frequency_eV": 2.32, "highest_plasma_frequency_eV": 3.23, "resistivity_times_mean_free_path_along_best_axis_1e-16_ohm_m2": 29.1, "resistivity_times_mean_free_path_along_worst_axis_1e-16_ohm_m2": 57.6}, "structure": {"cell": {"a": 3.876, "c": 20}, "sites": [["La", "2g", 0, 0, 0.192], ["La", "2g", 0, 0, 0.3973], ["Y", "1a", 0, 0, 0], ["In", "1d", 0.5, 0.5, 0.5], ["In", "2h", 0.5, 0.5, 0.0875], ["In", "2h", 0.5, 0.5, 0.2943]], "relaxed_in": "r²SCAN", "starting_structure": "a calculated one from the Alexandria database"}, "ground_state": {"method": "r²SCAN", "program": "dft", "energy_above_hull_meV_per_atom": 19, "magnetic_order": "none"}, "notes_on_the_results": {"notes": ["The plasma frequency is 3.23 eV in the ab plane and 2.32 along c, with a root mean square of 2.96. On their own k-mesh, these sums have 0.40 states per eV and atom at the Fermi level.", "The resistivity times λ is 29.1 × 10⁻¹⁶ Ω m² in the ab plane and 57.6 along c, with a harmonic mean of 34.9."]}, "run_times": {"this_property": ["r²SCAN single point with band energies (10 atoms, 144 k-points, bands at 44 k-points): 26 s on 4 vCPUs (AMD EPYC).", "r²SCAN single point with band energies, 4 runs (10 atoms, 144 k-points): from 10 s (bands at 84 k-points) to 25 s (bands at 320 k-points) on 16 vCPUs (AMD EPYC), summing to 72 s.", "BoltzTraP2, band interpolation and Boltzmann transport, 3 runs (10 atoms, 11 bands): from 9 s (44 irreducible k-points) to 10 s (200 irreducible k-points) on 4 vCPUs (AMD EPYC), summing to 29 s.", "Together these used 23 vCPU-minutes."]}}